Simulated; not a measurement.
{"formula": "SrHfO3", "space_group": "Pnma", "property": "point defect", "of": {"defect": "N on O's site", "site": ["O", "8d", 0.2176, 0.5365, 0.7175]}, "method": {"name": "r²SCAN supercell at one k-point, searched from several starting structures in PBEsol, relaxed in VASP, given its energies by single points in our DFT code, corrected for its size, and set against HSE06's band edges, with VASP's changes of energy in a larger supercell of 200 atoms", "program": "VASP 6.6.1 for the supercells' structures, with our DFT code for their energies, our DFT code for the band edges and the permittivity, and pydefect 0.10.1 for the correction", "known_error": "Twenty-four acceptors' levels were 0.26 eV from measured ones on average, and mostly too deep; formation energies were 0.5 eV off for Schottky and Frenkel pairs, nearly all in halides, and a like calculation of neutral oxygen vacancies was 0.8 eV off; those tests had no larger supercell, with which 21 acceptors' error fell from 0.22 to 0.16 eV. All those tests but the oxygen vacancies' had VASP's energies for the supercells, and not our DFT code's. The cells weren't relaxed again in our DFT code, which would usually change the energies only slightly. A capture's relaxation and emission peak are more sensitive to that."}, "notes": ["The remaining notes are on the crystal's structure and ground state.", "The gap in r²SCAN is typically 20 to 30% too narrow, by our tests.", "With spin–orbit coupling a gap in r²SCAN is usually too narrow, so it needn't be nearer the real one than the gap without."], "caution": "Some of these results are doubtful; see the notes after them.", "structure": {"cell": {"a": 5.798, "b": 8.164, "c": 5.768}, "sites": [["Sr", "4c", 0.0264, 0.25, 0.4943], ["Hf", "4a", 0, 0, 0], ["O", "4c", 0.4849, 0.25, 0.5694], ["O", "8d", 0.2176, 0.5365, 0.7175]], "relaxed_in": "r²SCAN", "starting_structure": "a calculated one from the Materials Project"}, "values": {"host_band_gap_eV": 5.86, "stable_charges": [3, 2, 0, -1], "further_charges_may_be_stable": true, "transition_levels": [{"charges": "+3/+2", "above_valence_band_eV": 1.17, "below_conduction_band_eV": 4.69}, {"charges": "+2/0", "above_valence_band_eV": 1.74, "below_conduction_band_eV": 4.12}, {"charges": "0/-1", "above_valence_band_eV": 2.18, "below_conduction_band_eV": 3.67}], "formation_energy_with_fermi_level_at_valence_band_top_eV": {"+3": -2.61, "+2": -1.44, "+1": 0.4, "0": 2.04, "-1": 4.23}, "formation_energy_with_fermi_level_in_mid_gap_eV": 1.3, "growth_for_these_energies": {"favours_the_defect": "most", "chemical_potentials_from_elements_at_0_K_eV": {"N": -1.03, "O": -4.59}, "in_equilibrium_with": ["N₂ gas at 1000 K and 1 bar", "solid SrO from the Materials Project", "solid SrHf₄N₆ from Alexandria"]}, "unpaired_electrons": {"+3": null, "+2": 1, "0": 1, "-1": 0}, "capture_of_a_carrier": {"charge_before": 0, "captures": "electron", "zero_phonon_line_eV": 3.67, "relaxation_energy_eV": null, "mean_phonon_energy_meV": null, "huang_rhys_factor": null, "classical_barrier_to_nonradiative_capture_eV": null, "emission_peak_if_radiative_eV": null, "emission_width_at_300_K_eV": null}}, "ground_state": {"method": "r²SCAN", "program": "our DFT code", "energy_above_hull_meV_per_atom": 0, "magnetic_order": "none"}, "notes_on_the_results": {"notes": ["Charges from +3 to −1 were calculated, in a supercell of 80 atoms whose images lie 11.5 Å apart. There, at one mean-value k-point, away from Γ, VASP relaxed 80 defect structures with PBEsol, and then, with r²SCAN, the best at each charge that the defect held. A relaxation stops, often at its first step in the second functional, once it is predicted to gain under 4 meV more in the first or 8 meV in the second, and that gain is counted. One that runs out of steps may have up to 50 meV left. The size correction (after Kumagai and Oba) uses a static permittivity of 27 to 31 by axis. Each of two sites of O had its own search through the charges. The numbers here are for the site O2, on which the defect costs least in r²SCAN, to within 0.05 eV, at a charge of 0.", "Aligned by the mean electrostatic potential, HSE06's valence-band top lies 0.72 eV below r²SCAN's, and its conduction-band bottom 0.36 eV above r²SCAN's, whose gap is 4.77 eV with the supercell's settings. These values leave out spin–orbit coupling, which narrows the ground state's gap by 0.11 eV. Unless it is said below, a deep level stays put while those edges move, so its depth changes by that edge's shift.", "The formation energies and levels are from single points in our DFT code with r²SCAN, at the same k-point, on the structures that VASP relaxed: the perfect cell's and the defect's at charges of +3, +2, +1, 0 and −1. The elements' energies are our DFT code's too, as the chemical potentials are. The structures, the spins, the orbitals that decide which states count, the changes in the larger supercell and the relaxation that follows a capture are VASP's. So are r²SCAN's own gap and band edges above. Any other structure's energy is VASP's, plus the two codes' difference at the nearest of those charges.", "With r²SCAN, VASP also relaxed the states that are stable or nearly so in a larger supercell, of 200 atoms whose images lie 15.3 Å apart, and corrected them likewise. That changed their energies by −0.12 eV at +3, −0.01 eV at +2, −0.03 eV at +1, 0.00 eV at 0 and 0.00 eV at −1. The results include those changes, while the structures, the relaxation that follows a capture and any other state's energy are the first cell's. Counting from the valence-band top, the first cell alone gave (+3/+2) at 1.06 eV; (+2/0) at 1.74 eV; (0/−1) at 2.18 eV. A still larger cell might move (+3/+2) by up to as much again, either way.", "The level (+2/0) takes more than one electron at once, but there the charge +1 lies 0.10 eV higher, so near that a negative U isn't shown.", "At a charge of −1, it has 2 Hf at 2.03 Å and 1 Sr at 2.59 Å, where O had 2 Hf at 2.08 Å and 1 Sr at 2.56 Å. At a charge of 0, with one unpaired electron and 72% of the atoms' spin on one N, it has 2 Hf at 2.14 Å and 2 Sr at 2.65 to 2.79 Å, where O had 2 Hf at 2.08 Å and 2 Sr at 2.56 to 2.79 Å. At a charge of +2, with one unpaired electron and 61% of the atoms' spin on one N, it has 1 O at 1.39 Å and 2 Hf at 2.20 to 2.26 Å, where O had 2 Hf at 2.08 Å and 1 Sr at 2.56 Å (of which 1 Sr is now 2.97 Å away), and lies 0.4 Å off the site, and one O atom has moved 1.2 Å towards the defect's site. At a charge of +3, it has 2 O at 1.48 Å, 1 Hf at 2.07 Å and 1 Sr at 2.44 Å, where O had 2 Hf at 2.08 Å and 1 Sr at 2.56 Å (of which 1 Hf is now 4.01 Å away), and lies 1.9 Å off the site.", "At a charge of 0 the defect can capture an electron from the conduction-band bottom, which frees 3.67 eV. The energy that the atoms then give to phonons is too sensitive to the small forces that were left on the initial structure, so it isn't given, and nor is what follows from it. Any error in HSE06's gap passes into these energies.", "The spin isn't settled, since in the first supercell, with two unpaired electrons the charge of +3 lies only about 0.03 eV higher than with none.", "The levels on the other site are only for information, and are from r²SCAN's energies in the first supercell, counted from HSE06's valence-band top. On O1 it costs 0.04 eV more in mid-gap, and has (+3/+2) at 1.16 eV; (+2/0) at 1.69 eV; (0/−1) at 2.22 eV.", "N₂ and O₂ are taken as no richer than at 1000 K and 1 bar, and all else is at 0 K. With the Fermi level less than 0.87 eV above the valence-band top, or less than 1.63 eV below the conduction-band bottom, its energy is below zero, so it would form until it had pushed the Fermi level back.", "No charge more positive than +3 was calculated, though it may reach one, so a level may be missing, and the formation energy too high. Each charge's spin was chosen at a k-point that splits degenerate levels, and in PBEsol unless another came close there, so a higher one may be the true one. Only the nearest neighbours are listed, so longer bonds may be left out. An element's sites are numbered in the order in which the structure lists them. HSE06 often makes so wide a gap too narrow, by a few tenths of an eV or, in the widest, by over 2 eV, so levels may lie further from one edge or both than is given, and one just inside the true gap may be missed. The edges' error also passes into the formation energies of charged states, and of those with a shallow or localised carrier."]}, "run_times": {"this_property": ["Our DFT code, r²SCAN single point, 7 runs: from 7 s (20 atoms, 36 k-points) to 1.7 min (80 atoms, 1 k-point, spin-polarised) on 4 vCPUs, summing to 6.1 min.", "Our DFT code, HSE06 single point with band energies (20 atoms, 24 k-points, bands at 5 k-points): 2.0 min on 16 vCPUs (AMD EPYC).", "Our DFT code, r²SCAN single point with band energies (20 atoms, 64 k-points, bands at 4 k-points): 17 s on 4 vCPUs (AMD EPYC).", "Our DFT code, r²SCAN DFPT Γ-point phonons, permittivity and Born charges with their ground state (20 atoms, 36 k-points, further k-points of its own for the field's response): 66 s on 16 vCPUs (AMD EPYC).", "pydefect, finite-size charge corrections, 89 runs: 2 to 4 s each on 4 vCPUs, summing to 3.5 min.", "Its runs, timed or not, include those on the perfect crystal, and any on an element, but not those behind its hull of competing phases."]}}